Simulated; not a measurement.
{"formula": "PrMoO4", "space_group": "C2/c", "property": "band gap", "method": {"name": "HSE06, without phonons or spin–orbit coupling", "program": "our DFT code", "known_error": "In our one test on a magnet of a 4d or 5d metal HSE06's gap was about 2 eV wider than the measured one, and in 44 magnetic insulators of 3d metals it missed by 0.7 eV on average."}, "notes": ["Whether the gap is direct is judged in the zone of the magnetic cell, which is twice as large as the crystal's primitive cell and folds its bands.", "Real 4f levels can lie within the gap, and absorb light below it.", "An atomic sphere holds only a third to three quarters of a 4d or 5d ion's spin.", "The remaining notes are on the crystal's structure and ground state.", "Pr is calculated as trivalent, with its 4f electrons held in the core, so their moment and levels are left out. Its PAW file is pslibrary's, regenerated with an added f projector that was set by agreement with VASP.", "Pr's filled 4f level can really lie above the anions' bands, and narrow the gap greatly. Pr₂O₃'s measured optical gap is 3.9 eV (quoted by Boust et al., arXiv:2110.00400), while in our test HSE06 gave 5.3 with Pr's 4f shell frozen.", "The gap in r²SCAN+U may be too narrow, but a U on Mo or W can also open a gap in a crystal that is really a metal.", "r²SCAN+U can choose the wrong magnetic order, or give one to a crystal that really has none.", "A U can give moments to a compound with one d electron that really has none, as it does the metal SrVO₃, and VO₂, whose ions really pair."], "caution": "Some of these results are doubtful; see the notes after them.", "values": {"band_gap_eV": 1.37, "gap_type": "direct", "least_direct_gap_eV": 1.37, "sizes_of_the_largest_moments_within_atomic_spheres_μB": {"Mo": 0.47}}, "structure": {"cell": {"a": 7.177, "b": 11.442, "c": 5.149, "beta": 130.15}, "sites": [["Pr", "4e", 0, 0.1322, 0.25], ["Mo", "4e", 0, 0.5979, 0.25], ["O", "8f", 0.1381, 0.2974, 0.6427], ["O", "8f", 0.2334, 0.4658, 0.19]], "relaxed_in": "r²SCAN+U (U = 2.7 eV on Mo)", "starting_structure": "a calculated one from the Alexandria database"}, "ground_state": {"method": "r²SCAN+U", "program": "our DFT code", "energy_above_hull_meV_per_atom": 0, "band_gap_eV": 1.06, "magnetic_order_without_4f_moments": "antiferromagnetic"}, "notes_on_the_results": {"notes": ["HSE06 can hold up moments and open a false gap in a compound of a 4d or 5d metal that is really a metal, as many ruthenates and molybdates are.", "The remaining notes are on the crystal's structure and ground state.", "A U works against bonds between atoms of Mo or W, and favours moments in their place: in our tests with r²SCAN, it removed the pairs of MoO₂'s measured structure, and took the real La₂Mo₂O₇ from 9 to 67 meV per atom above the hull. Here such atoms have moments and lie near enough to bond, so those moments, the structure and any gap may be false, and the crystal may seem more stable than it is."]}, "run_times": {"this_property": ["Our DFT code, HSE06 single point with band energies, 2 runs (24 atoms, 24 k-points, bands at 5 k-points, spin-polarised): 7.1 to 8.4 min each on 16 vCPUs (AMD EPYC).", "Our DFT code, PBEsol+U single point, 2 runs (24 atoms, 12 k-points, spin-polarised): 27 to 35 s each on 4 vCPUs (Intel Xeon 6975P-C).", "Our DFT code, PBEsol+U search for the lowest filling of the orbitals (24 atoms, 12 k-points, spin-polarised, light settings): 91 s on 4 vCPUs (Intel Xeon 6975P-C).", "Together these used 4.3 vCPU-hours."]}}